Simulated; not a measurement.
{"conductor": "Ta2Si (CuAl2 type)", "space_group": "I4/mcm (140)", "shape": "a free-standing wire along [110]", "atoms_in_the_bare_cut's_repeat": "Ta6Si4", "nominal_diameter_nm_at_r²SCAN's_lattice": 0.48, "series": ["The wires of Ta2Si (CuAl2 type) along [110]"], "about": "The ballistic conductance counts the channels that are open along the current, with the atoms at rest. It's the most that this perfect periodic structure could pass, with ideal contacts, and isn't a resistivity: a real line conducts far less once it's longer than a mean free path, and roughness can scatter its surface's states most.", "method": "Plane-wave PAW DFT in VASP, in r²SCAN, PBEsol and RPBE, at 450 eV, with the datasets Si and Ta_pv, about 11 Å of vacuum and no dipole correction. The structure is r²SCAN's, and in PBEsol and RPBE it's scaled evenly to that method's own bulk volume, without being relaxed again. The self-consistent run, which gives the work function, has a Gaussian smearing of 0.06 eV, and k-points that span 60 Å or more. In its fixed potential we took the bands and their slopes at 32 k-points in r²SCAN, on a mesh that is 4 times as fine near the Fermi level. Our own script then continued each level linearly across its cell of that mesh, found the chemical potential at 300 K, and averaged the number of open channels over the electrons' energies. The bulk's values are calculated likewise, along the same direction. The nominal diameter and cross-section are those of a cylinder that holds the conductor's atoms at the bulk's mean volume for an atom. The excess energy is at 0 K, over as much of the bulk crystal as its atoms make, with the rest as diamond Si. That is a lower bound, as the conductor may form a richer compound before it can stand beside that element. 1 fΩ m² is 10⁻¹⁵ Ω m², and one quantum is 77.5 µS.", "structure_found_by": "Of the round cuts of about this diameter through the crystal, we took the one that breaks the fewest bonds for its girth and keeps near the formula, by a count of bonds and not by DFT. It keeps r²SCAN's bulk lattice along its axis, in the shortest repeat. PBEsol relaxed all its atoms, both as cut and from a shaken start with no symmetry. The shaken one ended no lower, to within 5 meV, so r²SCAN then relaxed the other. Longer repeats and other packings weren't searched, so it needn't be the lowest form, and a real wire might reconstruct or break up. r²SCAN's relaxation has 0.1 eV of smearing, and k-points that span 80 Å or more. With those it also tried a start with parallel moments and one with mixed signs. The cell is 0.270 eV lower with moments, so it was relaxed again with them, and the other methods start from those. Each method's final run also started from larger moments, whose state is taken, with no further relaxation, if it's over 3 meV lower. r²SCAN was also searched again with its final run's settings, from parallel and mixed moments, and the lowest settled state is taken if it's over 3 meV lower, in that method alone and with no further relaxation. A gain of under 30 meV must also pass 3 meV on denser k-points. Another magnetic order may be lower still. We also relaxed it once more from the start that gave r²SCAN's second state, but that didn't end clearly lower, so it isn't used.", "tests": "Our sums gave free electrons' exact conductance within 1% in one, two and three dimensions, but they can miscount at a node or a small gap, usually upwards, unless the mesh there is very fine. Several metals' bulk conductances are within about 1% of those that a second code, our DFT code, gave by another method, and CoSi's and CuAl2's within 3%. A finer mesh moved most tested bulks' by at most about 1%. In six wires, of Cu, Ru, Mo, NiAl, CoSi and NbAs, a cutoff of 600 eV, 5 Å more vacuum or denser k-points in the self-consistent run moved r²SCAN's conductance by at most 1.3%, its excess energy by 0.2% and its work function by 0.09 eV (2%). Two other settings matter more. ", "lab_check": "The conductance hasn't been checked against measurements. The work functions missed our check, on 24 clean faces of ten elements, in films of 1.5 nm or more, against Derry, Kern and Worth's recommended values (as arXiv:1902.07811 quotes them). On average r²SCAN's were 0.28 eV (5.9%) off, PBEsol's 0.20 eV (4.2%) and RPBE's 0.41 eV (8.7%), mostly too low, where our mark was 5%. Their changes between faces were 38 to 43% off, against a mark of 35%, though about 89% had the right sign.", "doubts": ["Some of these results are doubtful; see the notes after them."], "results": {"r²SCAN": {"ballistic_conductance_along": {"[110]": {"in_quanta_of_2e2_over_h": 1.57, "per_area_of_the_cross_section_per_fOhm_m2": 0.664, "the_bulk's_per_fOhm_m2": 0.409, "over_the_bulk's": 1.62, "quanta_with_the_chemical_potential_shifted_by_eV": {"-0.2": 2.02, "-0.1": 1.74, "+0.1": 1.74, "+0.2": 1.95}, "percent_in_the_up_spin": 63, "conductivity_over_the_bulk's_if_all_states_had_one_lifetime": 2.75}}, "the_bulk's_density_of_states": 0.48, "work_function_eV": 3.81, "excess_energy_eV_per_atom": 2.156, "excess_energy_per_nominal_surface_J_m2": 2.6, "another_state_of_the_spins": {"from": "larger starting moments", "moments_muB": {"least": 0.02, "most": 0.6, "sum": 1.13}, "check": "With k-points that span 150 Å, starting from larger moments lowered the cell by -1.01 meV at best, perhaps in another state. That is under 3 meV, so the relaxation's own state is kept.", "conductance_per_area_per_fOhm_m2": {"[110]": 0.842}}}, "PBEsol": {"lengths_scaled_by": 0.9956, "ballistic_conductance_along": {"[110]": {"in_quanta_of_2e2_over_h": 1.98, "per_area_of_the_cross_section_per_fOhm_m2": 0.844, "the_bulk's_per_fOhm_m2": 0.389, "over_the_bulk's": 2.17, "quanta_with_the_chemical_potential_shifted_by_eV": {"-0.2": 2.82, "-0.1": 2.45, "+0.1": 1.98, "+0.2": 1.83}, "percent_in_the_up_spin": 53, "conductivity_over_the_bulk's_if_all_states_had_one_lifetime": 2.87}}, "density_of_states_at_the_chemical_potential_per_eV_and_atom_of_the_conductor": 0.679, "the_bulk's_density_of_states": 0.499, "work_function_eV": 3.88, "excess_energy_eV_per_atom": 2.23, "excess_energy_per_nominal_surface_J_m2": 2.72, "moments_in_the_atoms'_spheres_muB": {"most": 0.1, "sum": 0.12}}, "RPBE": {"lengths_scaled_by": 1.009, "ballistic_conductance_along": {"[110]": {"in_quanta_of_2e2_over_h": 1.73, "per_area_of_the_cross_section_per_fOhm_m2": 0.715, "the_bulk's_per_fOhm_m2": 0.397, "over_the_bulk's": 1.8, "quanta_with_the_chemical_potential_shifted_by_eV": {"-0.2": 2.67, "-0.1": 2.21, "+0.1": 1.93, "+0.2": 2.23}, "percent_in_the_up_spin": 58, "conductivity_over_the_bulk's_if_all_states_had_one_lifetime": 2.76}}, "density_of_states_at_the_chemical_potential_per_eV_and_atom_of_the_conductor": 0.477, "the_bulk's_density_of_states": 0.529, "work_function_eV": 3.73, "excess_energy_eV_per_atom": 1.906, "excess_energy_per_nominal_surface_J_m2": 2.26, "moments_in_the_atoms'_spheres_muB": {"least": -0.21, "most": 0.14, "sum": 0.2}}, "PBEsol+SOC": {"no_result": "It's magnetic in PBEsol, and we added spin–orbit coupling only where there are no moments."}}, "agreement_on_the_conductance_per_area": {"[110]": {"range_across_methods_as_percent_of_their_mean": 24, "it_is": "above the bulk's in every method"}}, "inside_the_wire": {"about": "In r²SCAN. The shares of the conductance along [110] weigh each state by its projections on the atoms' spheres, which favour d orbitals.", "a_bond_joins_atoms_of_the_ideal_cut_within_A": 3.16, "percent_of_the_bulk's_bonds_lost": 49, "mean_change_in_a_bond's_length_percent": -2.1, "widest_distance_across_between_nuclei_A": 4.0, "percent_of_atoms_that_lost_a_bond": 100, "percent_of_the_conductance_on_those": 100}, "structure_in_r²SCAN": {"repeat_A": [[8.7257, 0.0, 0.0]], "currents'_directions": {"[110]": [1.0, 0.0, 0.0]}, "atoms_A": [["Ta", 2.181, 4.025, 7.181], ["Ta", 7.908, 4.025, 8.435], ["Ta", 5.181, 4.025, 8.435], ["Si", 0.099, 2.797, 6.308], ["Si", 0.099, 5.253, 6.308], ["Si", 4.264, 2.797, 6.308], ["Si", 4.263, 5.253, 6.308], ["Ta", 6.544, 4.025, 5.723], ["Ta", 6.544, 6.016, 7.355], ["Ta", 6.544, 2.034, 7.355]], "their_moments_muB": [0.0, 0.0]}, "notes_on_the_results": {"doubts": ["It has moments in r²SCAN, unlike the bulk in these runs. r²SCAN tends to overestimate a metal's moments, so they may be too large or spurious.", "In r²SCAN two starts ended in different states of the spins. "]}, "run_times": ["r²SCAN relaxation of a bulk crystal, in VASP, 4 runs (2 to 6 atoms): 14 to 229 s each on 16 vCPUs (AMD EPYC, Intel Xeon).", "r²SCAN bands of a bulk crystal, in VASP (6 atoms): 368 s on 32 vCPUs (Intel Xeon).", "PBEsol relaxation of a bulk crystal, in VASP, 4 runs (2 to 6 atoms): 5 to 175 s each on 16 vCPUs (Intel Xeon).", "PBEsol bands of a bulk crystal, in VASP (6 atoms): 208 s on 32 vCPUs (Intel Xeon).", "RPBE relaxation of a bulk crystal, in VASP, 4 runs (2 to 6 atoms): 10 to 297 s each on 16 vCPUs (AMD EPYC, Intel Xeon).", "RPBE bands of a bulk crystal, in VASP (6 atoms): 155 s on 32 vCPUs (AMD EPYC).", "PBEsol bands with spin–orbit coupling of a bulk crystal, in VASP (6 atoms): 788 s on 32 vCPUs (Intel Xeon).", "PBEsol relaxation of a wire, in VASP, 2 runs (10 atoms): 89 to 168 s each on 32 vCPUs (AMD EPYC).", "r²SCAN relaxation of a wire, in VASP, 2 runs (10 atoms): 282 to 568 s each on 32 vCPUs (AMD EPYC, Intel Xeon).", "r²SCAN single point of a wire, in VASP, 8 runs (10 atoms): 169 to 3,232 s each on 32 vCPUs (AMD EPYC, Intel Xeon).", "r²SCAN bands of a wire, in VASP, 2 runs (10 atoms): 1,046 to 1,986 s each on 32 vCPUs (AMD EPYC).", "r²SCAN single point of a bulk crystal, in VASP, 2 runs (2 to 6 atoms): 27 to 476 s each on 16 vCPUs (AMD EPYC).", "PBEsol bands of a wire, in VASP (10 atoms): 450 s on 32 vCPUs (Intel Xeon).", "PBEsol single point of a wire, in VASP (10 atoms): 83 s on 32 vCPUs (Intel Xeon).", "PBEsol single point of a bulk crystal, in VASP, 2 runs (2 to 6 atoms): 9 to 163 s each on 16 vCPUs (Intel Xeon).", "RPBE bands of a wire, in VASP (10 atoms): 614 s on 32 vCPUs (AMD EPYC).", "RPBE single point of a wire, in VASP (10 atoms): 40 s on 32 vCPUs (AMD EPYC).", "RPBE single point of a bulk crystal, in VASP, 2 runs (2 to 6 atoms): 9 to 190 s each on 16 vCPUs (AMD EPYC).", "r²SCAN relaxation and then bands of a wire, in VASP (10 atoms): 3,341 s on 32 vCPUs (AMD EPYC)."]}